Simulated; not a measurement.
{"formula": "K2IrF6", "space_group": "P-3m1", "property": "a calculation that gave no result", "of": {"calculation": "magnetocrystalline anisotropy", "settings": {"functional": "r2SCAN", "self-consistent": false}}, "method": {"name": "magnetocrystalline anisotropy, for the crystal as relaxed in r²SCAN", "program": "dft"}, "notes": ["The remaining notes are on the crystal's structure and ground state.", "With spin–orbit coupling a gap in r²SCAN is usually too narrow, so it needn't be nearer the real one than the gap without.", "The magnetic orders were compared without spin–orbit coupling, which is strong on Ir, and can change which is lowest.", "r²SCAN can choose the wrong magnetic order, or give one to a crystal that really has none."], "caution": "The crystal's structure or ground state is in some doubt; see the notes after the results.", "structure": {"cell": {"a": 5.766, "c": 4.583}, "sites": [["K", "2d", "1/3", "2/3", 0.2863], ["Ir", "1a", 0, 0, 0], ["F", "6i", 0.1637, 0.8363, 0.7693]], "relaxed_in": "r²SCAN", "starting_structure": "a measured one from the Crystallography Open Database"}, "ground_state": {"method": "r²SCAN", "program": "dft", "energy_above_hull_meV_per_atom": 0, "magnetic_order": "antiferromagnetic"}, "notes_on_the_results": {"notes": ["The anisotropy is not settled, since second variation couldn't be solved, and self-consistent runs alone aren't made for an order of so low a symmetry. The finest k-mesh has 75 points, with a smearing of 0.05 eV.", "The remaining notes are on the crystal's structure and ground state.", "Learned potentials relaxed some other structures of this formula and put them higher, and DFT didn't calculate them, so one may still be lower.", "Without a U, the gap in r²SCAN of a compound with moments on an open d shell can be several times too narrow.", "Spin–orbit coupling takes the ground state's largest spin moment from 0.52 to 0.26 μB."]}, "run_times": {"this_calculation": ["r²SCAN single point with force-theorem magnetic anisotropy, stopped by an error (18 atoms, 75 k-points, spin-polarised): 33 s on 16 vCPUs (AMD EPYC).", "r²SCAN single point (18 atoms, 75 k-points, spin-polarised): 18 s on 16 vCPUs (AMD EPYC).", "pymatgen, Ewald sums of magnetic dipoles: 1 s on 4 vCPUs (AMD EPYC).", "Together these used 14 vCPU-minutes."]}}